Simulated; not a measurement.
{"formula": "Ni2CuSn", "space_group": "Fm-3m", "property": "Raman spectrum", "method": {"name": "harmonic modes at Γ, from force constants by perturbation theory in r²SCAN", "program": "The DFT code, with our own scripts for the modes and their symmetries", "known_error": "In our tests on 8 metals, half of 23 measured Raman lines were met within 2.1%, but three were 13 to 15% off."}, "notes": ["The lines' areas aren't calculated.", "The k-points can move a metal's low modes far: in our tests a denser mesh raised one by half in one metal, and made a large imaginary one real in another.", "Wavevectors q are in the reciprocal axes of the conventional cell.", "The values leave out spin–orbit coupling.", "The remaining notes are on the crystal's structure and ground state.", "A real form can lie above another if it is made at high pressure or temperature. DFT can also misrank two forms, as r²SCAN puts rutile above anatase, and hcp Co above bcc."], "caution": "Some of these results are doubtful; see the notes after them.", "values": {"lines_allowed_by_symmetry": 1, "strongest_line_cm-1": 161, "strongest_line_percent_of_area": null, "strongest_line_efficiency_1e-9_per_cm_per_sr": null, "total_efficiency_1e-9_per_cm_per_sr": null, "lines": [{"frequency_cm-1": 161, "symmetry": "T2g", "kinetic_energy_and_motion": "Ni 100%"}], "optical_modes_by_where_symmetry_allows_them": {"Raman": "T2g", "infrared": "2T1u"}}, "structure": {"cell": {"a": 5.916}, "sites": [["Ni", "8c", 0.25, 0.25, 0.25], ["Cu", "4a", 0, 0, 0], ["Sn", "4b", 0.5, 0.5, 0.5]], "relaxed_in": "r²SCAN", "starting_structure": "a measured one from the Crystallography Open Database"}, "ground_state": {"method": "r²SCAN", "program": "dft", "energy_above_hull_meV_per_atom": 39, "magnetic_order": "none"}, "notes_on_the_results": {"notes": ["In r²SCAN the crystal has no gap, so any laser would be in resonance.", "Its harmonic spectrum, by frozen waves, has a mode of 23i cm⁻¹ at q = (1/2, 1/2, 0), so the crystal may distort at 0 K, and all of this is for the undistorted structure.", "The remaining notes are on the crystal's structure and ground state.", "Another structure of this formula, one from Alexandria in space group Pmmn, lies 7 meV per atom below the crystal."]}, "run_times": {"this_property": ["r²SCAN DFPT Γ-point phonons with their ground state (4 atoms, 16×16×16 k-mesh): 2.7 min on 16 vCPUs (AMD EPYC)."]}}